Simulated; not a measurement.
{"formula": "Au2ZrGe", "space_group": "P4/mmm", "property": "plasma frequency and Fermi velocity", "method": {"name": "r²SCAN", "program": "The DFT code and BoltzTraP2 26.3.1", "known_error": "In our tests on 28 metals, its plasma frequencies missed the measured ones by 13% in the median and were mostly too high, most of all in the magnets Fe and FeSn, at 1.7 and 2.6 times the measured."}, "notes": ["BoltzTraP2 interpolated the bands from 256 irreducible k-points. The sums over the Fermi surface are at 300 K, without spin–orbit coupling. The plasma frequency is Drude's, unscreened. All electrons are taken to have one mean free path λ, which isn't calculated. Correlations that make electrons heavier are left out."], "structure": {"cell": {"a": 3.934, "c": 4.744}, "sites": [["Au", "2e", 0, 0.5, 0.5], ["Zr", "1a", 0, 0, 0], ["Ge", "1c", 0.5, 0.5, 0]], "relaxed_in": "r²SCAN", "starting_structure": "a calculated one from the Alexandria database"}, "values": {"plasma_frequency_eV": 3.66, "rms_fermi_velocity_1e5_m_per_s": 5.51, "resistivity_times_mean_free_path_1e-16_ohm_m2": 22.7, "lowest_plasma_frequency_eV": 3.01, "highest_plasma_frequency_eV": 3.95, "resistivity_times_mean_free_path_along_best_axis_1e-16_ohm_m2": 18.7, "resistivity_times_mean_free_path_along_worst_axis_1e-16_ohm_m2": 40.0}, "ground_state": {"method": "r²SCAN", "program": "dft", "energy_above_hull_meV_per_atom": 100, "magnetic_order": "none"}, "notes_on_the_results": {"notes": ["The plasma frequency is 3.95 eV in the ab plane and 3.01 along c, with a root mean square of 3.66. On their own k-mesh, these sums have 0.31 states per eV and atom at the Fermi level.", "The resistivity times λ is 18.7 × 10⁻¹⁶ Ω m² in the ab plane and 40.0 along c, with a harmonic mean of 22.7."]}, "run_times": {"this_property": ["r²SCAN single point with band energies, 3 runs (4 atoms, 588 k-points): from 10 s (bands at 105 k-points) to 17 s (bands at 320 k-points) on 4 vCPUs (Intel Xeon), summing to 39 s.", "BoltzTraP2, band interpolation and Boltzmann transport, 2 runs (4 atoms, 4 bands): 6 s (105 irreducible k-points) and 7 s (256 irreducible k-points) on 4 vCPUs (AMD EPYC).", "Together these used 3.5 vCPU-minutes."]}}